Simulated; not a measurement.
{"formula": "K4Y3PuSe8", "space_group": "R-3m", "property": "refractive index and optical absorption", "method": {"name": "r²SCAN+rVV10 by independent particles, moved to HSE06's gap, without excitons, local fields, phonons or spin–orbit coupling", "program": "dft", "known_error": "We have no test on magnets, and in our tests on 54 other crystals with direct gaps over 1.2 eV, it missed the refractive index measured below the gap by 3% on average."}, "notes": ["Spin–orbit coupling, which is left out, splits a partly filled f shell, and may change the gap and this spectrum markedly.", "The onsets share the error of HSE06's gap. We have no test on such magnets, and in our tests on four magnetic dioxides of actinides HSE06 missed the measured gap by 0.3 eV on average.", "Coordinates of k are in the reciprocal axes of the conventional cell.", "The remaining notes are on the crystal's structure and ground state.", "A partly filled 5f shell has several states in r²SCAN, and a calculation can end in one that is up to 0.1 eV per atom above the lowest, with another gap and another ranking of the magnetic orders.", "r²SCAN puts the filled 5f levels of plutonium too high and the empty ones too low, so the real gap may be much wider than r²SCAN's.", "With spin–orbit coupling a gap in r²SCAN+rVV10 is usually too narrow, so it needn't be nearer the real one than the gap without.", "r²SCAN+rVV10 can choose the wrong magnetic order, or give one to a crystal that really has none."], "caution": "Some of these results are doubtful; see the notes after them.", "values": {"refractive_index_at_long_wavelengths": 2.2, "electronic_permittivity": 4.83, "refractive_index_at_589_nm": 2.31, "refractive_index_at_589_nm_by_polarisation": {"across c": 2.37, "along c": 2.19}, "birefringence_at_long_wavelengths": 0.136, "birefringence_at_589_nm": 0.195, "abbe_number": null, "onset_of_direct_absorption_at_1_per_μm_eV": 2.53, "onset_above_band_gap_eV": 0.28, "onset_of_direct_absorption_at_10_per_μm_eV": 3.87, "direct_absorption_at_589_nm_per_μm": 0, "efficiency_of_an_ideal_solar_cell_0.5_μm_thick_by_direct_absorption_percent": 9.6}, "structure": {"cell": {"a": 8.417, "c": 22.627}, "sites": [["K", "3a", 0, 0, 0], ["K", "9e", 0.5, 0, 0], ["Y", "9d", 0.5, 0, 0.5], ["Pu", "3b", 0, 0, 0.5], ["Se", "6c", 0, 0, 0.236], ["Se", "18h", 0.1642, 0.8358, 0.0971]], "relaxed_in": "r²SCAN+rVV10", "starting_structure": "a calculated one from the Alexandria database"}, "ground_state": {"method": "r²SCAN+rVV10", "program": "dft", "energy_above_hull_meV_per_atom": 1, "magnetic_order": "ferromagnetic", "kind_of_order_is_decided_in_this_method": false}, "notes_on_the_results": {"notes": ["Every transition is moved up by 1.28 eV, which makes the least direct gap 2.25 eV, as in HSE06. That is also its band gap. The calculated cell is nearly 4 copies of a smaller one, whose bands it folds together, so the least direct gap here may be an indirect gap of that smaller cell.", "The transition across r²SCAN+rVV10's least direct gap, at a point near k = (0.31, 0.32, 0.13) in this cell's folded zone, is forbidden or nearly so: its Kane energy 2|p|²/m is under 0.01 eV. No transition at that point up to 3.0 eV higher has a mean Kane energy of 1 eV.", "Some polarisation reaches 1 per μm at 2.43 eV, and at 3.17 eV all of them do, a spread of 0.73 eV. By axis, it is first reached at 2.45 eV across c and 3.07 eV along c. In between, the strongest absorption falls back to 0.58 per μm, at 2.73 eV.", "Up to 9 eV, the mean ε₂, smoothed by 0.1 eV, has peaks of 6.7 at 5.0 eV, 7.2 at 7.4 eV and 7.7 at 8.3 eV.", "The mean index rises by 0.1498 from 656 to 486 nm, for an Abbe number of 8.8, which doesn't count, since the crystal absorbs at or near those wavelengths.", "Sunlight (AM1.5G) offers 9.8 mA/cm² above the band gap of 2.25 eV, of which a film 500 nm thick on a mirror, with no reflection at its front, absorbs 5.4. With only the radiative loss of a perfect absorber with that gap, a film's efficiency would be 9.6%. That is as uncertain as the absorption near the edge.", "The shift exceeds the gap that it corrects, so the strength of the absorption near the edge is uncertain. Where that absorption is strong, the index is uncertain too, even at long wavelengths. In a magnet one shift for all transitions is crude, and those within an ion's own shell, which colour many such crystals, are missing. Its magnetic order, with its orbitals, has less symmetry than the given structure, and so adds to any difference between polarisations. Domains, or warmth, would average that part out. With Pu, spin–orbit coupling could lower the edge by anything from almost nothing to about 1.2 eV, and no value from this spectrum is corrected for that. If p, d or f levels of Pu form a band edge, spin–orbit coupling mixes them, which can brighten a weak or forbidden transition, though not one that parity forbids, and can shrink the spread between polarisations. r²SCAN+rVV10 misplaces the f levels of Pu, so the transitions from or to them are unreliable.", "The order of its spins splits polarisations that the given structure makes alike, so the spread of the onsets is unsure, and the birefringence may owe something to that order.", "The remaining notes are on the crystal's structure and ground state.", "The ground state's moments on plutonium are the spins alone, without the orbital moments that spin–orbit coupling brings. The real moments on plutonium, and their order, may be quite different, or they may vanish.", "The magnetic order is undecided, since the lowest states are too close to rank with confidence."]}, "run_times": {"this_property": ["HSE06 single point with band energies, 2 runs (16 atoms, 16 k-points, spin-polarised): 6.2 min (bands at 9 k-points) and 7.8 min (bands at 8 k-points) on 16 vCPUs (AMD EPYC).", "PBEsol+U single point, 2 runs (16 atoms, 9 k-points, spin-polarised): 31 to 74 s each on 4 vCPUs (Intel Xeon).", "PBEsol+U search for the lowest filling of the orbitals (16 atoms, 9 k-points, spin-polarised, light settings): 2.5 min on 4 vCPUs (Intel Xeon).", "r²SCAN+rVV10 single point with independent-particle optics, 2 runs (16 atoms, 100 k-points, spin-polarised): 3.5 min (1 k-point for the optics, 53 empty bands) and 19 min (109 empty bands, k·p interpolation between the k-points) on 16 vCPUs (Intel Xeon).", "Together these used 10 vCPU-hours."]}}